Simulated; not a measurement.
{"formula": "Zr2Cr3Si4", "space_group": "P2_1/c", "property": "Bader charges", "method": {"name": "r²SCAN, with Bader's analysis of the density", "program": "our DFT code", "known_error": "In our tests on over 100 crystals, our DFT code's and VASP's mean charges of an element differed by 0.01 e in the median, and by about 0.3 e at most, in perchlorates, where our DFT code's match a calculation with all the electrons."}, "notes": ["Sites are numbered by element in the order of the structure's list, and are given only where an element's atoms differ by 0.05 e or more.", "A Bader charge is not an oxidation state: in a salt it's usually smaller, and in an alloy it also counts how the atoms share the space.", "Our own script averages the atoms' charges, and gives any maximum of the density on a bond between two like atoms of a non-metal or metalloid to those atoms.", "Electrons between the atoms, as in an electride, count as an atom's unless the density has a maximum there.", "The remaining notes are on the crystal's structure and ground state.", "r²SCAN puts the magnetic metals Cr, Fe and Co too low in energy beside many of their compounds, so one that has been made can seem unstable, most of all where that element is among its competing phases.", "r²SCAN can give a metal moments that are too large, or that the real one lacks, and can choose the wrong order."], "values": {"mean_charges_e": {"Zr": 1.42, "Cr": 0.46, "Si": -1.06}, "charges_of_unlike_sites_e": {"Cr1": 0.51, "Cr2": 0.44, "Si1": -0.99, "Si2": -1.13}, "mean_basin_volumes_Å3": {"Zr": 13.7, "Cr": 11.4, "Si": 17.2}}, "structure": {"cell": {"a": 6.532, "b": 6.523, "c": 6.497, "beta": 109.67}, "sites": [["Zr", "4e", 0.3088, 0.1699, 0.4374], ["Cr", "2a", 0, 0, 0], ["Cr", "4e", 0.2506, 0.6573, 0.2479], ["Si", "4e", 0.0083, 0.6348, 0.8708], ["Si", "4e", 0.4112, 0.5484, 0.6342]], "relaxed_in": "r²SCAN", "starting_structure": "a calculated one from the Alexandria database"}, "ground_state": {"method": "r²SCAN", "program": "our DFT code", "energy_above_hull_meV_per_atom": 2, "magnetic_order": "antiferromagnetic"}, "run_times": {"this_property": ["Our DFT code, r²SCAN single point with Bader charges (36 atoms, 192 k-points, spin-polarised): 2.6 min on 16 vCPUs (AMD EPYC)."]}}